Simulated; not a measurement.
{"formula": "Hf3Ti4Sn2", "space_group": "C2/m", "property": "magnetic ground state among collinear orders", "method": {"name": "r²SCAN", "program": "dft", "known_error": "On metals with no moment on V to Ni or in an f shell in our tests, it told rightly whether a magnet has a net moment or is an antiferromagnet in 4 of 7, gave moments to 7 of 18 that have no magnetic order, and made weak magnets' moments several times too large. Its competing phases and elements may have used any of our builds. Put on one zero, their energies agreed within 0.13 meV per atom in nine of ten, but about one magnetic run in fifty ended in another state."}, "notes": ["The moments are spins alone, and a site's is that within a sphere whose radius is about 0.4 of its atom's shortest bond.", "A label such as Hf1 counts that element's sites, in the structure's order.", "The values with spin–orbit coupling rest on a further run, with no atom moved and the spins started along c. All the others leave it out.", "r²SCAN can give a metal moments that are too large, or that the real one lacks, and can choose the wrong order."], "caution": "Some of these results are doubtful; see the notes after them.", "structure": {"cell": {"a": 10.076, "b": 4.015, "c": 9.495, "beta": 111.97}, "sites": [["Hf", "2a", 0, 0, 0], ["Hf", "4i", 0.341, 0, 0.4532], ["Ti", "4i", 0.0062, 0, 0.6829], ["Ti", "4i", 0.3314, 0, 0.1076], ["Sn", "4i", 0.3291, 0, 0.7779]], "relaxed_in": "r²SCAN", "starting_structure": "a calculated one from the Alexandria database"}, "values": {"magnetic_order": "antiferromagnetic", "kind_of_order_is_decided_in_this_method": true, "net_moment_μB_per_formula_unit": 0.0, "site_moments_μB": {"Hf1": [0.24, -0.24], "Hf2": [0.06, -0.06], "Ti1": [0.73, -0.73], "Ti2": [0.4, -0.4]}, "with_spin_orbit": {"sizes_of_spin_moments_μB": {"Hf": {"from": 0.05, "to": 0.23}, "Ti": {"from": 0.4, "to": 0.72}}}, "without_it_on_the_same_k_points": {"sizes_of_spin_moments_μB": {"Hf": {"from": 0.06, "to": 0.24}, "Ti": {"from": 0.4, "to": 0.73}}}, "list_of_orders": [{"order": "the ground state's order (spins opposed in half of the Ti1–Ti2 pairs at 2.86 Å, half of the Ti2–Ti2 pairs at 2.89 Å and all of the Ti1–Ti1 pairs at 3.42 Å)", "energy_meV_per_magnetic_atom": -5.3}, {"order": "spins opposed in all of the Ti1–Ti2 pairs at 2.86 Å, none of the Ti2–Ti2 pairs at 2.89 Å and all of the Ti1–Ti1 pairs at 3.42 Å", "energy_meV_per_magnetic_atom": -4.0}, {"order": "spins opposed in none of the Ti1–Ti2 pairs at 2.86 Å, all of the Ti2–Ti2 pairs at 2.89 Å and none of the Ti1–Ti1 pairs at 3.42 Å", "energy_meV_per_magnetic_atom": -3.3}, {"order": "parallel spins (0.3 to 0.6 μB on Ti)", "energy_meV_per_magnetic_atom": 0}]}, "ground_state": {"method": "r²SCAN", "program": "dft", "energy_above_hull_meV_per_atom": 66}, "notes_on_the_results": {"notes": ["By their coarse meshes of k-points, the list's energies can be several meV off.", "Spins are opposed in half of the Ti1–Ti2 pairs at 2.87 Å and in half of the Ti2–Ti2 pairs at 2.90 Å. The spins form (1 1 −1) layers 1.6 to 2.0 Å apart, two up and two down.", "This is the lowest state found from 27 collinear starts. The list's distances and energies, per Ti, are from rougher runs with fewer k-points, on the structure relaxed from parallel spins. With the two compared states relaxed and with the full k-points, this state lies 6.6 meV per Ti below parallel spins. The list leaves out further states, from −3.1 up.", "In its magnetic order, a distortion shifts atoms by up to 0.01 Å, which is averaged out in the structure that is given."]}}